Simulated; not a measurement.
{"material": "VIr on Ge(110)", "family": "metallic compounds on silicon and germanium", "design": {"semiconductor": "Ge", "face": "(110)", "contact": "VIr"}, "name": "VIr on Ge(110)", "semiconductor": "Ge", "semiconductor_face": "(110)", "contact": "VIr", "contact_structure": "relaxed from COD 2310206", "contact_space_group": "Cmmm", "spin": "none, so any magnetic order is left out", "terminating_element": null, "segregated_element": null, "method": "Periodic cells of alternating semiconductor and contact, each with two interfaces and its own orientation of the contact, which takes the strain. The learned potential PET-MAD chose each cell's endings and arrangement. Our DFT code then relaxed all but the semiconductor's middle in r²SCAN (PAW, 480 eV). A barrier joins r²SCAN's Fermi level to the bulk's HSE06 band edges through the electrostatic potential in that middle, with spin–orbit coupling in the valence edge. It and the interface energy are means of the cell's two interfaces. The interface energy is against the bulk semiconductor and the strained contact, whose strain energy is the learned potential's, at the chemical potentials given, which are in the middle of any range that is left free, and against the pure element for any added atoms. That with no reservoir has each cell at the potentials that favour it least, of those that the two crystals allow. A relaxation has settled once its forces are under 0.12 eV/Å and the next step promises under 0.03 eV, or once they are under 0.35 eV/Å and two steps have gained under 0.03 eV.", "check_against_measurements": {"summary": "This method failed its comparison with measurements on such contacts. Against published barriers of 12 compound contacts on Si and Ge, half of them sputtered nitrides and most with one reading, it was 0.30 eV off (root mean square). The difference between two contacts was 0.36 eV off, which is worse than the 0.26 eV of predicting none, and had the right sign in only 7 of 18 pairs that differ by 0.2 eV or more. Three of the nitrides, including the worst miss, had an amorphous layer at the interface, which the calculation lacks, but it fails without them too. SiGe and interface energies are unchecked. So these values are this method's, and aren't known to be a real contact's.", "properties": {}}, "known_limit": "In the comparison with measurements, six of the seven contacts on Ge whose electron barriers were calculated under 0.35 eV measure 0.49 to 0.60 eV. So a low calculated electron barrier on Ge, or a high one for holes, is probably not a real contact's.", "notes": ["every interface is clean and at 0 K; the search lets the outer 3 to 4 Å of each crystal mix, which for a reactive metal can take up most or all of the contact, as that may be only 11 Å thick", "the search is short and can miss the lowest arrangement, and the barriers have no image lowering or band bending", "the k-mesh is shifted to leave out the zone's centre, so states at a band's very edge aren't sampled; a negative barrier means that the Fermi level lies in the band, and its size is rough", "VASP supplied the band edges' small steps from the k-mesh to the true extrema, and the spin–orbit shift"], "caution": "Some of these results are doubtful; see the notes after them.", "electron_barrier_eV": 0.59, "hole_barrier_eV": 0.06, "hse06_band_gap_eV": 0.65, "interface_energy_J_per_m2": 0.8, "interface_energy_with_no_reservoir_J_per_m2": 1.38, "values_are": "means over the cells", "cells_without_a_result": 0, "barrier_standard_error_eV": 0.07, "barrier_standard_error_is": "from the 0.14 eV by which such a contact's cells usually scatter", "chemical_potentials_against_the_elements_eV": {"Ge": 0.0, "V": -0.61, "Ir": -0.61}, "cells": [{"contact_face": "(010)", "contact_strains_percent": [4.8, 0.9], "area_angstrom2": 68.3, "formula": "Ge84Ir41V32", "electron_barrier_eV": 0.7, "hole_barrier_eV": -0.05, "interface_energy_J_per_m2": 0.89, "rough_electron_barriers_at_the_semiconductors_upper_and_lower_faces_from_the_field_in_its_middle_eV": [0.88, 0.52], "k_mesh": [6, 2, 1], "largest_force_eV_per_angstrom": 0.112, "relaxation_settled": true, "thickest_mixed_layer_angstrom": 1.3, "contact_atoms": 73, "contact_atoms_over_3.6_angstrom_from_the_semiconductors": 48, "structure_from_the_learned_potential": {"lattice_angstrom": [[0.0, 5.676, 0.0], [-12.04, 0.0, 0.0], [5.006, -0.012, 43.427]], "species": ["Ir", "Ir", "Ir", "Ir", "V", "V", "V", "V", "V", "V", "V", "V", "Ir", "Ir", "Ir", "Ir", "Ir", "Ir", "Ir", "Ir", "Ge", "Ge", "Ge", "Ge", "Ge", "Ge", "Ge", "Ge", "Ge", "Ge", "Ge", "Ge", "Ge", "Ge", "Ge", "Ge", "Ge", "Ge", "Ge", "Ge", "Ge", "Ge", "Ge", "Ge", "Ge", "Ge", "Ge", "Ge", "Ge", "Ge", "Ge", "Ge", "Ge", "Ge", "Ge", "Ge", "Ge", "Ge", "Ge", "Ge", "Ge", "Ge", "Ge", "Ge", "Ge", "Ge", "Ge", "Ge", "Ge", "Ge", "Ge", "Ge", "Ge", "Ge", "Ge", "Ge", "Ge", "Ge", "Ge", "Ge", "Ge", "Ge", "Ge", "Ge", "Ge", "Ge", "Ge", "Ge", "Ge", "Ge", "Ge", "Ge", "Ge", "Ge", "Ge", "Ge", "Ge", "Ge", "Ir", "Ge", "Ge", "Ge", "Ge", "Ge", "Ge", "Ir", "Ir", "Ir", "Ir", "Ir", "Ir", "Ir", "Ir", "V", "V", "V", "V", "V", "V", "V", "V", "Ir", "Ir", "Ir", "Ir", "Ir", "Ir", "Ir", "Ir", "V", "V", "V", "V", "V", "V", "V", "V", "Ir", "Ir", "Ir", "Ir", "Ir", "Ir", "Ir", "Ir", "V", "V", "V", "V", "V", "V", "V", "V", "Ir", "Ir", "Ir", "Ir"], "cartesian_positions_angstrom": [[-0.988, 3.553, -19.153], [-7.007, 3.554, -19.153], [-7.008, 0.716, -19.145], [-0.988, 0.715, -19.146], [-8.789, 4.972, -17.737], [-11.25, 4.973, -17.736], [-2.77, 2.132, -17.738], [-5.23, 2.133, -17.736], [-8.763, 2.12, -17.698], [-11.275, 2.122, -17.696], [-2.744, 4.981, -17.698], [-5.255, 4.983, -17.696], [-7.01, 3.552, -16.353], [-0.993, 3.555, -16.354], [-0.991, 0.715, -16.333], [-7.012, 0.717, -16.333], [-10.017, 3.547, -15.883], [-4.0, 3.558, -15.886], [-10.022, 0.654, -15.836], [-3.996, 0.776, -15.833], [-8.173, 4.946, -14.654], [-5.849, 2.153, -14.652], [-11.871, 4.946, -14.653], [-2.151, 2.155, -14.651], [-10.028, 2.082, -13.981], [-4.004, 5.02, -13.982], [-1.966, 2.769, -12.174], [-6.052, 2.767, -12.175], [-7.986, 4.335, -12.173], [-0.032, 4.337, -12.173], [-10.029, 2.992, -11.803], [-4.009, 4.11, -11.802], [-1.983, 1.429, -10.093], [-6.034, 1.43, -10.092], [-0.014, 5.673, -10.09], [-8.002, 5.673, -10.09], [-10.028, 1.389, -9.981], [-4.009, 0.037, -9.981], [-6.021, 2.833, -8.051], [-2.001, 2.832, -8.052], [-0.0, 4.264, -8.052], [-8.022, 4.265, -8.053], [-10.031, 2.838, -8.009], [-4.01, 4.26, -8.011], [-2.007, 1.419, -6.02], [-10.033, 1.419, -6.02], [-6.02, 1.419, -6.02], [0.0, 0.0, -6.02], [-8.027, 0.0, -6.02], [-4.013, 0.0, -6.02], [0.0, 4.257, -4.013], [-8.027, 4.257, -4.013], [-4.013, 4.257, -4.013], [-10.033, 2.838, -4.013], [-6.02, 2.838, -4.013], [-2.007, 2.838, -4.013], [-10.033, 1.419, -2.007], [-6.02, 1.419, -2.007], [-2.007, 1.419, -2.007], [-8.027, 0.0, -2.007], [-4.013, 0.0, -2.007], [0.0, 0.0, -2.007], [-8.027, 4.257, 0.0], [-4.013, 4.257, 0.0], [0.0, 4.257, 0.0], [-6.02, 2.838, 0.0], [-2.007, 2.838, 0.0], [-10.033, 2.838, 0.0], [-6.02, 1.419, 2.007], [-2.007, 1.419, 2.007], [-10.033, 1.419, 2.007], [-4.013, 0.0, 2.007], [0.0, 0.0, 2.007], [-8.027, 0.0, 2.007], [-4.013, 4.257, 4.013], [0.0, 4.257, 4.013], [-8.027, 4.257, 4.013], [-2.007, 2.838, 4.013], [-10.033, 2.838, 4.013], [-6.02, 2.838, 4.013], [-2.007, 1.419, 6.02], [-10.033, 1.419, 6.02], [-6.02, 1.419, 6.02], [0.0, 0.0, 6.02], [-8.027, 0.0, 6.02], [-4.013, 0.0, 6.02], [-4.009, 4.199, 7.919], [-6.031, 2.891, 7.921], [-8.014, 4.339, 8.085], [-2.023, 2.754, 8.086], [-0.012, 4.248, 8.132], [-10.025, 2.845, 8.134], [-4.229, 5.395, 10.008], [-5.804, 1.692, 10.008], [-7.914, 0.254, 10.009], [-2.121, 1.159, 10.009], [-10.046, 1.469, 10.249], [-12.028, 5.618, 10.251], [-5.016, 3.545, 11.59], [-7.231, 4.745, 12.037], [-2.806, 2.34, 12.04], [-9.87, 2.122, 12.721], [-0.152, 4.962, 12.724], [-3.783, 5.098, 12.935], [-6.241, 1.984, 12.93], [-8.04, 0.658, 13.94], [-1.987, 0.753, 13.941], [-1.929, 3.58, 14.002], [-8.094, 3.506, 14.006], [-11.03, 3.544, 14.413], [-11.032, 0.708, 14.426], [-5.015, 3.544, 14.553], [-5.012, 0.708, 14.636], [-0.727, 2.132, 15.802], [-9.298, 4.953, 15.803], [-6.8, 4.947, 15.844], [-3.224, 2.136, 15.844], [-6.86, 2.113, 15.857], [-0.735, 4.988, 15.844], [-3.168, 4.968, 15.86], [-9.29, 2.098, 15.849], [-11.034, 3.544, 17.264], [-11.034, 0.706, 17.274], [-5.014, 3.542, 17.299], [-5.013, 0.705, 17.346], [-8.031, 3.542, 17.734], [-1.994, 3.544, 17.732], [-8.029, 0.692, 17.731], [-1.996, 0.718, 17.73], [-9.82, 2.121, 19.14], [-3.794, 2.13, 19.151], [-9.824, 4.957, 19.137], [-3.792, 4.957, 19.146], [-6.234, 2.125, 19.149], [-0.203, 2.126, 19.14], [-6.232, 4.953, 19.153], [-0.206, 4.962, 19.142], [-8.036, 3.542, 20.536], [-1.994, 3.544, 20.536], [-8.033, 0.703, 20.533], [-1.997, 0.707, 20.533], [-5.012, 3.541, 21.031], [-11.033, 3.544, 21.022], [-5.012, 0.704, 21.029], [-11.033, 0.705, 21.02], [-6.811, 2.119, 22.411], [-0.786, 2.123, 22.415], [-6.809, 4.958, 22.414], [-0.789, 4.962, 22.413], [-3.215, 2.12, 22.415], [-9.24, 2.123, 22.417], [-3.218, 4.96, 22.416], [-9.238, 4.962, 22.415], [-5.014, 3.53, 23.824], [-11.034, 3.555, 23.822], [-5.014, 0.707, 23.819], [-11.034, 0.702, 23.818]]}, "structure_relaxed_in_r2scan": {"lattice_angstrom": [[0.0, 5.676, 0.0], [-12.04, 0.0, 0.0], [5.012, -0.007, 43.315]], "species": ["Ir", "Ir", "Ir", "Ir", "V", "V", "V", "V", "V", "V", "V", "V", "Ir", "Ir", "Ir", "Ir", "Ir", "Ir", "Ir", "Ir", "Ge", "Ge", "Ge", "Ge", "Ge", "Ge", "Ge", "Ge", "Ge", "Ge", "Ge", "Ge", "Ge", "Ge", "Ge", "Ge", "Ge", "Ge", "Ge", "Ge", "Ge", "Ge", "Ge", "Ge", "Ge", "Ge", "Ge", "Ge", "Ge", "Ge", "Ge", "Ge", "Ge", "Ge", "Ge", "Ge", "Ge", "Ge", "Ge", "Ge", "Ge", "Ge", "Ge", "Ge", "Ge", "Ge", "Ge", "Ge", "Ge", "Ge", "Ge", "Ge", "Ge", "Ge", "Ge", "Ge", "Ge", "Ge", "Ge", "Ge", "Ge", "Ge", "Ge", "Ge", "Ge", "Ge", "Ge", "Ge", "Ge", "Ge", "Ge", "Ge", "Ge", "Ge", "Ge", "Ge", "Ge", "Ge", "Ir", "Ge", "Ge", "Ge", "Ge", "Ge", "Ge", "Ir", "Ir", "Ir", "Ir", "Ir", "Ir", "Ir", "Ir", "V", "V", "V", "V", "V", "V", "V", "V", "Ir", "Ir", "Ir", "Ir", "Ir", "Ir", "Ir", "Ir", "V", "V", "V", "V", "V", "V", "V", "V", "Ir", "Ir", "Ir", "Ir", "Ir", "Ir", "Ir", "Ir", "V", "V", "V", "V", "V", "V", "V", "V", "Ir", "Ir", "Ir", "Ir"], "cartesian_positions_angstrom": [[-0.993, 3.549, -19.131], [-7.01, 3.55, -19.131], [-7.01, 0.712, -19.125], [-0.993, 0.711, -19.125], [-8.81, 4.966, -17.697], [-11.235, 4.966, -17.695], [-2.792, 2.133, -17.698], [-5.213, 2.133, -17.697], [-8.759, 2.12, -17.68], [-11.287, 2.12, -17.677], [-2.742, 4.978, -17.681], [-5.265, 4.979, -17.677], [-7.013, 3.549, -16.349], [-0.994, 3.55, -16.349], [-0.994, 0.711, -16.321], [-7.013, 0.712, -16.321], [-10.022, 3.526, -15.872], [-4.001, 3.573, -15.873], [-10.022, 0.671, -15.828], [-4.0, 0.752, -15.829], [-8.186, 4.944, -14.642], [-5.837, 2.155, -14.643], [-11.858, 4.943, -14.643], [-2.165, 2.155, -14.642], [-10.026, 2.076, -13.949], [-4.007, 5.022, -13.95], [-1.96, 2.76, -12.17], [-6.053, 2.758, -12.17], [-7.98, 4.336, -12.17], [-0.032, 4.338, -12.17], [-10.027, 3.001, -11.767], [-4.008, 4.095, -11.769], [-1.986, 1.424, -10.083], [-6.031, 1.424, -10.083], [-0.012, 5.671, -10.083], [-8.005, 5.671, -10.083], [-10.028, 1.383, -9.963], [-4.008, 0.036, -9.964], [-6.019, 2.835, -8.05], [-2.002, 2.835, -8.05], [0.001, 4.26, -8.05], [-8.022, 4.26, -8.05], [-10.03, 2.838, -8.0], [-4.011, 4.257, -8.001], [-2.007, 1.419, -6.02], [-10.033, 1.419, -6.02], [-6.02, 1.419, -6.02], [0.0, 0.0, -6.02], [-8.027, 0.0, -6.02], [-4.013, 0.0, -6.02], [0.0, 4.257, -4.013], [-8.027, 4.257, -4.013], [-4.013, 4.257, -4.013], [-10.033, 2.838, -4.013], [-6.02, 2.838, -4.013], [-2.007, 2.838, -4.013], [-10.033, 1.419, -2.007], [-6.02, 1.419, -2.007], [-2.007, 1.419, -2.007], [-8.027, 0.0, -2.007], [-4.013, 0.0, -2.007], [0.0, 0.0, -2.007], [-8.027, 4.257, 0.0], [-4.013, 4.257, 0.0], [0.0, 4.257, 0.0], [-6.02, 2.838, 0.0], [-2.007, 2.838, 0.0], [-10.033, 2.838, 0.0], [-6.02, 1.419, 2.007], [-2.007, 1.419, 2.007], [-10.033, 1.419, 2.007], [-4.013, 0.0, 2.007], [0.0, 0.0, 2.007], [-8.027, 0.0, 2.007], [-4.013, 4.257, 4.013], [0.0, 4.257, 4.013], [-8.027, 4.257, 4.013], [-2.007, 2.838, 4.013], [-10.033, 2.838, 4.013], [-6.02, 2.838, 4.013], [-2.007, 1.419, 6.02], [-10.033, 1.419, 6.02], [-6.02, 1.419, 6.02], [0.0, 0.0, 6.02], [-8.027, 0.0, 6.02], [-4.013, 0.0, 6.02], [-4.0, 4.203, 7.918], [-6.032, 2.89, 7.919], [-8.02, 4.32, 8.072], [-2.013, 2.773, 8.074], [-0.005, 4.256, 8.135], [-10.028, 2.836, 8.136], [-4.253, 5.394, 10.002], [-5.779, 1.696, 10.002], [-7.87, 0.267, 9.968], [-2.161, 1.146, 9.967], [-10.032, 1.46, 10.261], [-12.038, 5.63, 10.261], [-5.014, 3.544, 11.612], [-7.307, 4.713, 12.049], [-2.721, 2.374, 12.05], [-9.866, 2.119, 12.735], [-0.159, 4.968, 12.735], [-3.803, 5.13, 12.922], [-6.223, 1.956, 12.921], [-8.036, 0.663, 13.943], [-1.99, 0.748, 13.944], [-1.963, 3.564, 14.036], [-8.062, 3.522, 14.035], [-11.032, 3.543, 14.414], [-11.033, 0.705, 14.458], [-5.013, 3.543, 14.527], [-5.012, 0.706, 14.64], [-0.738, 2.146, 15.792], [-9.286, 4.94, 15.792], [-6.751, 4.945, 15.868], [-3.273, 2.142, 15.869], [-6.855, 2.109, 15.849], [-0.737, 4.988, 15.847], [-3.17, 4.976, 15.85], [-9.287, 2.098, 15.848], [-11.032, 3.544, 17.235], [-11.032, 0.705, 17.263], [-5.013, 3.542, 17.287], [-5.012, 0.704, 17.346], [-8.029, 3.534, 17.704], [-1.995, 3.552, 17.705], [-8.027, 0.693, 17.685], [-1.997, 0.716, 17.685], [-9.829, 2.122, 19.109], [-3.794, 2.13, 19.13], [-9.826, 4.957, 19.102], [-3.794, 4.961, 19.124], [-6.229, 2.123, 19.126], [-0.199, 2.129, 19.102], [-6.231, 4.954, 19.13], [-0.195, 4.965, 19.111], [-8.031, 3.54, 20.502], [-1.994, 3.545, 20.502], [-8.029, 0.703, 20.494], [-1.996, 0.707, 20.494], [-5.011, 3.54, 20.982], [-11.031, 3.545, 20.959], [-5.011, 0.703, 20.978], [-11.031, 0.707, 20.96], [-6.811, 2.118, 22.362], [-0.786, 2.128, 22.362], [-6.809, 4.956, 22.364], [-0.79, 4.967, 22.362], [-3.211, 2.119, 22.363], [-9.237, 2.128, 22.366], [-3.215, 4.957, 22.367], [-9.234, 4.966, 22.36], [-5.012, 3.531, 23.763], [-11.032, 3.554, 23.755], [-5.012, 0.704, 23.761], [-11.032, 0.705, 23.754]]}}, {"contact_face": "(010)", "contact_strains_percent": [0.1, -6.0], "area_angstrom2": 91.1, "formula": "Ge106Ir58V48", "electron_barrier_eV": 0.62, "hole_barrier_eV": 0.03, "interface_energy_J_per_m2": 0.78, "k_mesh": [4, 2, 1], "largest_force_eV_per_angstrom": 0.083, "relaxation_settled": true, "thickest_mixed_layer_angstrom": 2.0, "contact_atoms": 106, "contact_atoms_over_3.6_angstrom_from_the_semiconductors": 63, "structure_from_the_learned_potential": {"lattice_angstrom": [[-8.027, 0.0, 0.0], [-4.013, -11.351, 0.0], [4.225, 2.559, 42.343]], "species": ["V", "V", "V", "V", "V", "V", "V", "V", "V", "V", "V", "V", "Ir", "Ir", "Ir", "Ge", "Ir", "Ir", "Ge", "Ir", "Ir", "Ir", "Ir", "Ir", "Ge", "Ge", "Ge", "Ge", "Ge", "Ge", "Ir", "Ge", "Ge", "Ge", "Ge", "Ge", "Ge", "Ge", "Ge", "Ge", "Ge", "Ge", "Ge", "Ge", "Ge", "Ge", "Ge", "Ge", "Ge", "Ge", "Ge", "Ge", "Ge", "Ge", "Ge", "Ge", "Ge", "Ge", "Ge", "Ge", "Ge", "Ge", "Ge", "Ge", "Ge", "Ge", "Ge", "Ge", "Ge", "Ge", "Ge", "Ge", "Ge", "Ge", "Ge", "Ge", "Ge", "Ge", "Ge", "Ge", "Ge", "Ge", "Ge", "Ge", "Ge", "Ge", "Ge", "Ge", "Ge", "Ge", "Ge", "Ge", "Ge", "Ge", "Ge", "Ge", "Ge", "Ge", "Ge", "Ge", "Ge", "Ge", "Ge", "Ge", "Ge", "Ge", "Ge", "Ge", "Ge", "Ge", "Ge", "Ge", "Ge", "Ge", "Ge", "Ge", "Ge", "Ge", "Ge", "Ge", "Ge", "Ge", "Ge", "Ge", "Ge", "Ge", "Ge", "Ge", "Ir", "Ir", "Ir", "Ir", "Ir", "Ir", "Ge", "Ir", "Ir", "Ir", "Ir", "Ir", "V", "V", "V", "V", "V", "V", "V", "V", "V", "V", "V", "V", "Ir", "Ir", "Ir", "Ir", "Ir", "Ir", "Ir", "Ir", "Ir", "Ir", "Ir", "Ir", "V", "V", "V", "V", "V", "V", "V", "V", "V", "V", "V", "V", "Ir", "Ir", "Ir", "Ir", "Ir", "Ir", "Ir", "Ir", "Ir", "Ir", "Ir", "Ir", "V", "V", "V", "V", "V", "V", "V", "V", "V", "V", "V", "V", "Ir", "Ir", "Ir", "Ir", "Ir", "Ir", "Ir", "Ir", "Ir", "Ir", "Ir", "Ir"], "cartesian_positions_angstrom": [[-8.347, -3.524, -16.042], [-6.082, -1.158, -15.987], [-3.976, -3.147, -15.929], [-6.292, -5.471, -15.791], [-2.017, -5.414, -15.875], [-2.386, -1.345, -15.848], [-4.249, -10.617, -15.672], [-4.132, -7.375, -15.654], [-8.197, -10.733, -15.742], [-6.262, -8.959, -15.627], [-10.088, -8.967, -15.636], [-8.165, -7.22, -15.662], [-6.115, -3.254, -14.578], [-8.262, -1.542, -14.569], [-4.126, -5.17, -14.442], [-2.159, -3.518, -14.089], [-8.134, -5.071, -14.018], [-10.257, -10.956, -13.997], [-4.424, -1.357, -13.942], [-6.185, -10.994, -13.861], [-10.163, -7.059, -13.812], [-6.153, -7.05, -13.781], [-8.174, -9.023, -13.753], [-4.169, -9.006, -13.666], [-0.131, -0.333, -12.451], [-4.133, -6.549, -12.414], [-6.923, -3.551, -12.331], [-10.144, -9.119, -12.273], [-8.167, -6.813, -12.27], [-6.196, -9.1, -12.222], [-1.188, -2.702, -12.085], [-3.068, -1.18, -11.935], [-1.89, -4.129, -10.234], [-3.941, -5.571, -10.153], [-6.066, -4.343, -10.124], [-8.079, -5.788, -9.987], [-4.049, -11.288, -9.982], [-10.023, -9.951, -9.971], [-3.981, -0.008, -9.962], [-6.055, -9.862, -9.881], [-6.044, -2.874, -8.098], [-3.976, -7.004, -8.103], [-2.01, -2.907, -8.072], [-8.058, -1.456, -8.033], [-10.04, -8.497, -8.008], [-4.008, -1.472, -8.009], [-8.035, -7.117, -7.978], [-5.984, -8.42, -7.957], [-10.033, -9.932, -6.02], [-6.02, -9.932, -6.02], [-6.02, -4.257, -6.02], [-2.007, -4.257, -6.02], [-8.027, -5.676, -6.02], [-4.013, -5.676, -6.02], [-8.027, -11.351, -6.02], [-4.013, -11.351, -6.02], [-8.027, -7.095, -4.013], [-4.013, -7.095, -4.013], [-4.013, -1.419, -4.013], [-8.027, -1.419, -4.013], [-6.02, -2.838, -4.013], [-2.007, -2.838, -4.013], [-6.02, -8.514, -4.013], [-10.033, -8.514, -4.013], [-6.02, -4.257, -2.007], [-2.007, -4.257, -2.007], [-6.02, -9.932, -2.007], [-10.033, -9.932, -2.007], [-8.027, -11.351, -2.007], [-4.013, -11.351, -2.007], [-4.013, -5.676, -2.007], [-8.027, -5.676, -2.007], [-4.013, -1.419, 0.0], [-8.027, -1.419, 0.0], [-4.013, -7.095, 0.0], [-8.027, -7.095, 0.0], [-6.02, -8.514, 0.0], [-10.033, -8.514, 0.0], [-2.007, -2.838, 0.0], [-6.02, -2.838, 0.0], [-6.02, -9.932, 2.007], [-10.033, -9.932, 2.007], [-2.007, -4.257, 2.007], [-6.02, -4.257, 2.007], [-4.013, -5.676, 2.007], [-8.027, -5.676, 2.007], [-4.013, -11.351, 2.007], [-8.027, -11.351, 2.007], [-4.013, -7.095, 4.013], [-8.027, -7.095, 4.013], [-8.027, -1.419, 4.013], [-4.013, -1.419, 4.013], [-2.007, -2.838, 4.013], [-6.02, -2.838, 4.013], [-10.033, -8.514, 4.013], [-6.02, -8.514, 4.013], [-2.007, -4.257, 6.02], [-6.02, -4.257, 6.02], [-10.033, -9.932, 6.02], [-6.02, -9.932, 6.02], [-4.013, -11.351, 6.02], [-8.027, -11.351, 6.02], [-8.027, -5.676, 6.02], [-4.013, -5.676, 6.02], [-4.003, -1.513, 7.935], [-8.038, -1.516, 7.939], [-5.997, -8.428, 8.015], [-10.06, -8.436, 8.02], [-6.022, -2.882, 8.027], [-2.012, -2.899, 8.037], [-8.031, -7.04, 8.126], [-4.019, -6.961, 8.144], [-3.95, -0.043, 9.829], [-8.022, -0.046, 9.83], [-10.002, -10.048, 9.868], [-5.982, -9.954, 9.938], [-5.951, -4.245, 10.05], [-2.107, -4.274, 10.059], [-8.05, -5.651, 10.238], [-4.046, -5.852, 10.409], [-3.922, -0.793, 12.168], [-8.022, -0.781, 12.172], [-5.956, -3.049, 12.24], [-10.007, -9.836, 12.308], [-1.968, -3.224, 12.347], [-5.964, -9.645, 12.418], [-6.487, -6.58, 12.482], [-9.348, -6.314, 12.508], [-5.969, -0.764, 13.58], [-1.957, -0.759, 13.661], [-7.965, -2.752, 13.763], [-3.952, -2.729, 13.795], [-7.98, -10.143, 13.814], [-3.973, -10.161, 13.845], [-3.953, -6.43, 14.076], [-10.016, -8.182, 14.056], [-5.914, -4.683, 14.066], [-1.959, -4.624, 14.388], [-5.944, -8.261, 14.449], [-7.952, -6.435, 14.557], [-4.071, -0.768, 15.567], [-7.871, -0.807, 15.57], [-9.999, -10.361, 15.653], [-5.953, -2.523, 15.658], [-2.0, -2.402, 15.643], [-5.933, -10.494, 15.657], [-4.086, -4.426, 15.844], [-3.802, -8.422, 15.861], [-7.809, -4.277, 15.816], [-8.152, -8.574, 15.828], [-10.172, -6.585, 16.027], [-5.761, -6.271, 16.033], [-3.953, -10.288, 17.512], [-1.947, -4.462, 17.391], [-5.965, -0.76, 17.512], [-5.962, -8.405, 17.396], [-7.966, -6.434, 17.437], [-3.964, -2.581, 17.518], [-9.98, -8.401, 17.848], [-7.958, -2.577, 17.605], [-7.98, -10.299, 17.579], [-3.953, -6.436, 17.885], [-5.955, -4.473, 17.841], [-1.95, -0.763, 17.519], [-9.97, -10.514, 19.464], [-8.12, -4.475, 19.281], [-3.896, -0.811, 19.45], [-4.083, -8.63, 19.384], [-6.102, -6.604, 19.296], [-1.984, -2.535, 19.383], [-7.809, -8.422, 19.295], [-5.961, -2.347, 19.46], [-5.946, -10.323, 19.39], [-9.83, -6.288, 19.289], [-3.839, -4.251, 19.374], [-8.039, -0.676, 19.455], [-9.969, -8.342, 20.894], [-7.976, -2.655, 21.142], [-7.961, -10.216, 21.166], [-3.954, -6.436, 20.817], [-5.972, -4.525, 20.874], [-1.951, -0.765, 21.293], [-7.972, -6.434, 21.031], [-5.965, -0.765, 21.499], [-5.972, -8.334, 21.206], [-1.936, -4.529, 21.143], [-3.947, -2.66, 21.41], [-3.97, -10.213, 21.432], [-8.049, -8.226, 22.923], [-6.069, -2.936, 22.938], [-6.128, -10.192, 23.034], [-9.929, -6.485, 22.865], [-3.934, -4.814, 22.836], [-8.096, -0.934, 23.04], [-6.021, -6.312, 22.83], [-3.836, -0.623, 23.046], [-3.922, -8.039, 22.846], [-7.963, -4.629, 22.931], [-1.799, -2.739, 23.024], [-9.866, -9.955, 22.938], [-7.974, -6.437, 24.782], [-5.967, -0.764, 24.492], [-5.955, -8.225, 24.624], [-1.953, -4.599, 24.745], [-3.956, -2.735, 24.488], [-3.956, -10.157, 24.464], [-5.954, -4.617, 24.77], [-7.996, -10.149, 24.909], [-3.948, -6.421, 24.773], [-7.96, -2.708, 24.929], [-1.94, -0.775, 24.902], [-9.993, -8.269, 24.795]]}, "structure_relaxed_in_r2scan": {"lattice_angstrom": [[-8.027, 0.0, 0.0], [-4.013, -11.351, 0.0], [4.22, 2.539, 42.358]], "species": ["V", "V", "V", "V", "V", "V", "V", "V", "V", "V", "V", "V", "Ir", "Ir", "Ir", "Ge", "Ir", "Ir", "Ge", "Ir", "Ir", "Ir", "Ir", "Ir", "Ge", "Ge", "Ge", "Ge", "Ge", "Ge", "Ir", "Ge", "Ge", "Ge", "Ge", "Ge", "Ge", "Ge", "Ge", "Ge", "Ge", "Ge", "Ge", "Ge", "Ge", "Ge", "Ge", "Ge", "Ge", "Ge", "Ge", "Ge", "Ge", "Ge", "Ge", "Ge", "Ge", "Ge", "Ge", "Ge", "Ge", "Ge", "Ge", "Ge", "Ge", "Ge", "Ge", "Ge", "Ge", "Ge", "Ge", "Ge", "Ge", "Ge", "Ge", "Ge", "Ge", "Ge", "Ge", "Ge", "Ge", "Ge", "Ge", "Ge", "Ge", "Ge", "Ge", "Ge", "Ge", "Ge", "Ge", "Ge", "Ge", "Ge", "Ge", "Ge", "Ge", "Ge", "Ge", "Ge", "Ge", "Ge", "Ge", "Ge", "Ge", "Ge", "Ge", "Ge", "Ge", "Ge", "Ge", "Ge", "Ge", "Ge", "Ge", "Ge", "Ge", "Ge", "Ge", "Ge", "Ge", "Ge", "Ge", "Ge", "Ge", "Ge", "Ge", "Ge", "Ir", "Ir", "Ir", "Ir", "Ir", "Ir", "Ge", "Ir", "Ir", "Ir", "Ir", "Ir", "V", "V", "V", "V", "V", "V", "V", "V", "V", "V", "V", "V", "Ir", "Ir", "Ir", "Ir", "Ir", "Ir", "Ir", "Ir", "Ir", "Ir", "Ir", "Ir", "V", "V", "V", "V", "V", "V", "V", "V", "V", "V", "V", "V", "Ir", "Ir", "Ir", "Ir", "Ir", "Ir", "Ir", "Ir", "Ir", "Ir", "Ir", "Ir", "V", "V", "V", "V", "V", "V", "V", "V", "V", "V", "V", "V", "Ir", "Ir", "Ir", "Ir", "Ir", "Ir", "Ir", "Ir", "Ir", "Ir", "Ir", "Ir"], "cartesian_positions_angstrom": [[-8.316, -3.502, -16.03], [-6.14, -1.16, -15.951], [-4.006, -3.115, -15.913], [-6.299, -5.463, -15.774], [-2.047, -5.397, -15.862], [-2.309, -1.32, -15.85], [-4.26, -10.627, -15.676], [-4.095, -7.302, -15.685], [-8.185, -10.765, -15.748], [-6.254, -8.958, -15.629], [-10.082, -8.96, -15.645], [-8.162, -7.212, -15.677], [-6.115, -3.263, -14.533], [-8.262, -1.534, -14.504], [-4.115, -5.153, -14.406], [-2.124, -3.52, -14.02], [-8.143, -5.108, -14.036], [-10.256, -10.946, -14.002], [-4.44, -1.34, -13.912], [-6.191, -10.99, -13.881], [-10.163, -7.058, -13.832], [-6.143, -7.052, -13.808], [-8.178, -9.017, -13.782], [-4.168, -9.001, -13.704], [-0.109, -0.293, -12.41], [-4.138, -6.579, -12.39], [-6.945, -3.552, -12.31], [-10.137, -9.111, -12.26], [-8.158, -6.83, -12.266], [-6.198, -9.1, -12.219], [-1.222, -2.673, -12.015], [-3.06, -1.121, -11.918], [-1.916, -4.154, -10.233], [-3.959, -5.596, -10.123], [-6.076, -4.338, -10.097], [-8.087, -5.784, -9.982], [-4.061, -11.253, -9.953], [-10.023, -9.922, -9.96], [-3.98, 0.021, -9.946], [-6.062, -9.831, -9.875], [-6.048, -2.867, -8.084], [-3.968, -7.016, -8.076], [-2.014, -2.906, -8.077], [-8.062, -1.456, -8.032], [-10.035, -8.493, -7.987], [-4.009, -1.469, -8.013], [-8.032, -7.119, -7.972], [-5.98, -8.411, -7.94], [-10.033, -9.932, -6.02], [-6.02, -9.932, -6.02], [-6.02, -4.257, -6.02], [-2.007, -4.257, -6.02], [-8.027, -5.676, -6.02], [-4.013, -5.676, -6.02], [-8.027, -11.351, -6.02], [-4.013, -11.351, -6.02], [-8.027, -7.095, -4.013], [-4.013, -7.095, -4.013], [-4.013, -1.419, -4.013], [-8.027, -1.419, -4.013], [-6.02, -2.838, -4.013], [-2.007, -2.838, -4.013], [-6.02, -8.514, -4.013], [-10.033, -8.514, -4.013], [-6.02, -4.257, -2.007], [-2.007, -4.257, -2.007], [-6.02, -9.932, -2.007], [-10.033, -9.932, -2.007], [-8.027, -11.351, -2.007], [-4.013, -11.351, -2.007], [-4.013, -5.676, -2.007], [-8.027, -5.676, -2.007], [-4.013, -1.419, 0.0], [-8.027, -1.419, 0.0], [-4.013, -7.095, 0.0], [-8.027, -7.095, 0.0], [-6.02, -8.514, 0.0], [-10.033, -8.514, 0.0], [-2.007, -2.838, 0.0], [-6.02, -2.838, 0.0], [-6.02, -9.932, 2.007], [-10.033, -9.932, 2.007], [-2.007, -4.257, 2.007], [-6.02, -4.257, 2.007], [-4.013, -5.676, 2.007], [-8.027, -5.676, 2.007], [-4.013, -11.351, 2.007], [-8.027, -11.351, 2.007], [-4.013, -7.095, 4.013], [-8.027, -7.095, 4.013], [-8.027, -1.419, 4.013], [-4.013, -1.419, 4.013], [-2.007, -2.838, 4.013], [-6.02, -2.838, 4.013], [-10.033, -8.514, 4.013], [-6.02, -8.514, 4.013], [-2.007, -4.257, 6.02], [-6.02, -4.257, 6.02], [-10.033, -9.932, 6.02], [-6.02, -9.932, 6.02], [-4.013, -11.351, 6.02], [-8.027, -11.351, 6.02], [-8.027, -5.676, 6.02], [-4.013, -5.676, 6.02], [-4.008, -1.508, 7.93], [-8.036, -1.515, 7.936], [-5.997, -8.42, 8.016], [-10.058, -8.428, 8.018], [-6.023, -2.878, 8.02], [-2.016, -2.884, 8.019], [-8.033, -7.037, 8.113], [-4.017, -6.963, 8.129], [-3.956, -0.043, 9.83], [-8.014, -0.052, 9.836], [-10.002, -10.035, 9.872], [-5.98, -9.965, 9.926], [-5.959, -4.231, 10.056], [-2.128, -4.24, 10.054], [-8.071, -5.612, 10.191], [-4.055, -5.852, 10.392], [-3.917, -0.803, 12.157], [-8.007, -0.776, 12.168], [-5.966, -3.026, 12.25], [-9.98, -9.817, 12.31], [-1.953, -3.171, 12.326], [-5.959, -9.677, 12.396], [-6.43, -6.55, 12.519], [-9.305, -6.384, 12.487], [-5.957, -0.765, 13.598], [-1.948, -0.762, 13.68], [-7.959, -2.737, 13.82], [-3.949, -2.708, 13.825], [-7.969, -10.155, 13.855], [-3.952, -10.181, 13.855], [-3.947, -6.436, 14.084], [-10.017, -8.207, 14.082], [-5.9, -4.649, 14.078], [-1.952, -4.64, 14.296], [-5.92, -8.268, 14.388], [-7.941, -6.446, 14.532], [-4.041, -0.766, 15.571], [-7.873, -0.781, 15.563], [-9.985, -10.346, 15.686], [-5.933, -2.524, 15.686], [-2.035, -2.471, 15.657], [-5.89, -10.452, 15.679], [-4.033, -4.432, 15.823], [-3.826, -8.436, 15.86], [-7.829, -4.315, 15.773], [-8.111, -8.571, 15.812], [-10.176, -6.564, 16.062], [-5.74, -6.3, 16.061], [-3.945, -10.306, 17.519], [-1.927, -4.462, 17.429], [-5.958, -0.765, 17.508], [-5.974, -8.418, 17.42], [-7.961, -6.438, 17.409], [-3.955, -2.577, 17.52], [-9.981, -8.392, 17.814], [-7.957, -2.569, 17.535], [-7.977, -10.313, 17.571], [-3.95, -6.441, 17.901], [-5.946, -4.486, 17.787], [-1.944, -0.772, 17.489], [-9.946, -10.468, 19.466], [-8.063, -4.465, 19.278], [-3.907, -0.822, 19.459], [-4.074, -8.622, 19.39], [-6.142, -6.604, 19.309], [-1.928, -2.562, 19.37], [-7.836, -8.392, 19.294], [-6.036, -2.426, 19.454], [-5.938, -10.322, 19.38], [-9.786, -6.282, 19.307], [-3.858, -4.264, 19.376], [-8.009, -0.728, 19.464], [-9.976, -8.335, 20.938], [-7.973, -2.667, 21.196], [-7.964, -10.226, 21.165], [-3.952, -6.439, 20.864], [-5.96, -4.542, 20.942], [-1.949, -0.771, 21.265], [-7.968, -6.435, 21.108], [-5.965, -0.769, 21.486], [-5.971, -8.35, 21.203], [-1.936, -4.529, 21.146], [-3.956, -2.65, 21.358], [-3.957, -10.236, 21.4], [-8.009, -8.261, 22.953], [-6.046, -2.922, 22.972], [-6.097, -10.227, 23.061], [-9.96, -6.479, 22.866], [-3.898, -4.747, 22.861], [-8.124, -0.941, 23.06], [-5.98, -6.359, 22.839], [-3.812, -0.626, 23.06], [-3.96, -8.102, 22.868], [-7.972, -4.611, 22.972], [-1.857, -2.73, 23.062], [-9.867, -9.96, 22.959], [-7.971, -6.44, 24.824], [-5.97, -0.767, 24.552], [-5.962, -8.24, 24.701], [-1.95, -4.626, 24.793], [-3.958, -2.732, 24.58], [-3.954, -10.171, 24.557], [-5.951, -4.63, 24.802], [-7.992, -10.162, 24.934], [-3.953, -6.435, 24.795], [-7.98, -2.704, 24.949], [-1.938, -0.788, 24.952], [-9.983, -8.275, 24.814]]}}, {"contact_face": "(100)", "contact_strains_percent": [1.8, -5.3], "area_angstrom2": 91.1, "formula": "Ge104Ir50V40", "electron_barrier_eV": 0.5, "hole_barrier_eV": 0.16, "interface_energy_J_per_m2": 0.69, "k_mesh": [4, 2, 1], "largest_force_eV_per_angstrom": 0.057, "relaxation_settled": true, "thickest_mixed_layer_angstrom": 0.0, "contact_atoms": 90, "contact_atoms_over_3.6_angstrom_from_the_semiconductors": 52, "structure_from_the_learned_potential": {"lattice_angstrom": [[4.013, 5.676, 0.0], [-12.04, 5.676, 0.0], [-0.02, -0.013, 39.523]], "species": ["Ir", "Ir", "Ir", "Ir", "Ir", "Ir", "Ir", "Ir", "Ir", "Ir", "V", "V", "V", "V", "V", "V", "V", "V", "V", "V", "Ir", "Ir", "Ir", "Ir", "Ir", "Ir", "Ir", "Ir", "Ir", "Ir", "Ge", "Ge", "Ge", "Ge", "Ge", "Ge", "Ge", "Ge", "Ge", "Ge", "Ge", "Ge", "Ge", "Ge", "Ge", "Ge", "Ge", "Ge", "Ge", "Ge", "Ge", "Ge", "Ge", "Ge", "Ge", "Ge", "Ge", "Ge", "Ge", "Ge", "Ge", "Ge", "Ge", "Ge", "Ge", "Ge", "Ge", "Ge", "Ge", "Ge", "Ge", "Ge", "Ge", "Ge", "Ge", "Ge", "Ge", "Ge", "Ge", "Ge", "Ge", "Ge", "Ge", "Ge", "Ge", "Ge", "Ge", "Ge", "Ge", "Ge", "Ge", "Ge", "Ge", "Ge", "Ge", "Ge", "Ge", "Ge", "Ge", "Ge", "Ge", "Ge", "Ge", "Ge", "Ge", "Ge", "Ge", "Ge", "Ge", "Ge", "Ge", "Ge", "Ge", "Ge", "Ge", "Ge", "Ge", "Ge", "Ge", "Ge", "Ge", "Ge", "Ge", "Ge", "Ge", "Ge", "Ge", "Ge", "Ge", "Ge", "Ge", "Ge", "Ge", "Ge", "Ir", "Ir", "Ir", "Ir", "Ir", "Ir", "Ir", "Ir", "Ir", "Ir", "V", "V", "V", "V", "V", "V", "V", "V", "V", "V", "Ir", "Ir", "Ir", "Ir", "Ir", "Ir", "Ir", "Ir", "Ir", "Ir", "V", "V", "V", "V", "V", "V", "V", "V", "V", "V", "Ir", "Ir", "Ir", "Ir", "Ir", "Ir", "Ir", "Ir", "Ir", "Ir", "V", "V", "V", "V", "V", "V", "V", "V", "V", "V"], "cartesian_positions_angstrom": [[-4.234, 7.622, -16.91], [2.242, 5.161, -16.919], [-8.209, 8.507, -16.885], [-6.627, 6.188, -16.866], [-5.826, 9.953, -16.882], [0.622, 0.921, -16.867], [-2.611, 5.383, -16.698], [-3.397, 1.718, -16.708], [-5.005, 3.964, -16.651], [-1.004, 3.139, -16.642], [-9.026, 6.39, -15.619], [-0.115, 5.241, -15.524], [-1.882, 7.54, -15.523], [1.481, 3.132, -15.53], [-7.497, 3.98, -15.527], [-6.134, 8.072, -15.181], [-7.909, 10.391, -15.179], [-4.616, 5.96, -14.959], [-1.399, 1.144, -14.96], [-3.008, 3.55, -14.826], [-7.089, 6.06, -14.079], [-10.961, 6.726, -14.082], [-5.553, 10.073, -13.867], [0.135, 7.157, -13.809], [-2.129, 5.623, -13.806], [-0.47, 3.288, -13.784], [-8.487, 8.384, -13.873], [-5.541, 3.818, -13.786], [1.858, 4.928, -13.5], [-3.852, 7.857, -13.512], [-6.197, 7.859, -12.506], [-7.84, 10.594, -12.502], [-4.054, 5.204, -12.44], [-1.949, 1.883, -12.441], [1.645, 2.621, -12.298], [-7.655, 4.482, -12.297], [-0.257, 5.106, -12.199], [-1.743, 7.67, -12.203], [-10.043, 7.121, -10.104], [-8.008, 5.654, -10.104], [-7.96, 11.283, -10.075], [-6.082, 7.173, -10.076], [-1.965, 1.325, -10.03], [-4.051, 5.777, -10.031], [-0.017, 5.682, -9.848], [-1.99, 7.102, -9.852], [-2.009, 2.819, -8.063], [-4.009, 4.279, -8.066], [-10.001, 8.471, -8.049], [-8.057, 4.303, -8.05], [-6.024, 8.528, -8.03], [-8.019, 9.921, -8.033], [-6.04, 2.924, -7.968], [0.022, 4.175, -7.971], [-6.02, 7.095, -6.02], [-2.007, 7.095, -6.02], [-10.033, 7.095, -6.02], [-2.007, 1.419, -6.02], [-8.027, 5.676, -6.02], [-4.013, 5.676, -6.02], [0.0, 0.0, -6.02], [0.0, 5.676, -6.02], [-8.027, 4.257, -4.013], [-4.013, 4.257, -4.013], [-8.027, 9.932, -4.013], [0.0, 4.257, -4.013], [-6.02, 8.514, -4.013], [-6.02, 2.838, -4.013], [2.007, 2.838, -4.013], [-2.007, 2.838, -4.013], [-6.02, 7.095, -2.007], [-2.007, 7.095, -2.007], [-10.033, 7.095, -2.007], [-2.007, 1.419, -2.007], [-8.027, 5.676, -2.007], [-4.013, 5.676, -2.007], [0.0, 0.0, -2.007], [0.0, 5.676, -2.007], [-8.027, 4.257, 0.0], [-4.013, 4.257, 0.0], [-8.027, 9.932, 0.0], [0.0, 4.257, 0.0], [-6.02, 8.514, 0.0], [-6.02, 2.838, 0.0], [2.007, 2.838, 0.0], [-2.007, 2.838, 0.0], [-6.02, 7.095, 2.007], [-2.007, 7.095, 2.007], [-10.033, 7.095, 2.007], [-2.007, 1.419, 2.007], [-8.027, 5.676, 2.007], [-4.013, 5.676, 2.007], [0.0, 0.0, 2.007], [0.0, 5.676, 2.007], [-8.027, 4.257, 4.013], [-4.013, 4.257, 4.013], [-8.027, 9.932, 4.013], [0.0, 4.257, 4.013], [-6.02, 8.514, 4.013], [-6.02, 2.838, 4.013], [2.007, 2.838, 4.013], [-2.007, 2.838, 4.013], [-6.02, 7.095, 6.02], [-2.007, 7.095, 6.02], [-10.033, 7.095, 6.02], [-2.007, 1.419, 6.02], [-8.027, 5.676, 6.02], [-4.013, 5.676, 6.02], [0.0, 0.0, 6.02], [0.0, 5.676, 6.02], [0.018, 4.173, 7.971], [-6.042, 2.921, 7.969], [-8.022, 9.92, 8.033], [-6.028, 8.526, 8.031], [-8.06, 4.299, 8.049], [-10.004, 8.471, 8.049], [-4.011, 4.277, 8.066], [-2.012, 2.816, 8.065], [-1.988, 7.094, 9.85], [-0.015, 5.675, 9.852], [-4.051, 5.775, 10.03], [-1.965, 1.318, 10.03], [-6.084, 7.162, 10.071], [-7.96, 11.281, 10.075], [-8.011, 5.646, 10.102], [-10.043, 7.116, 10.102], [-1.742, 7.667, 12.2], [-0.26, 5.098, 12.202], [-7.668, 4.476, 12.301], [1.649, 2.613, 12.303], [-4.061, 5.213, 12.441], [-1.955, 1.879, 12.442], [-6.204, 7.838, 12.502], [-7.847, 10.597, 12.501], [-3.86, 7.847, 13.496], [1.854, 4.926, 13.505], [-5.574, 10.052, 13.866], [-5.546, 3.815, 13.78], [-0.473, 3.282, 13.786], [-2.134, 5.619, 13.811], [0.13, 7.154, 13.811], [-8.472, 8.391, 13.867], [-7.102, 6.049, 14.085], [-10.96, 6.721, 14.083], [-3.014, 3.552, 14.828], [-4.619, 5.955, 14.963], [-1.402, 1.147, 14.964], [-6.124, 8.047, 15.187], [-7.912, 10.391, 15.186], [-7.504, 3.964, 15.53], [1.48, 3.122, 15.53], [-1.896, 7.539, 15.522], [-0.126, 5.237, 15.525], [-9.034, 6.377, 15.624], [-5.009, 3.96, 16.641], [-1.007, 3.136, 16.655], [-2.615, 5.381, 16.712], [-3.403, 1.716, 16.702], [-6.638, 6.175, 16.87], [-8.218, 8.494, 16.879], [0.612, 0.914, 16.871], [2.231, 5.153, 16.916], [-5.834, 9.942, 16.883], [-4.241, 7.613, 16.927], [-1.778, 7.508, 17.968], [-7.384, 4.05, 17.997], [-9.033, 6.38, 18.036], [1.365, 3.037, 17.989], [-0.236, 5.284, 17.962], [-3.024, 3.543, 18.506], [-4.586, 5.669, 18.554], [-6.222, 8.041, 18.598], [-7.84, 10.394, 18.595], [-1.457, 1.409, 18.552], [-2.2, 5.663, 19.754], [-3.836, 7.876, 19.765], [-9.434, 4.511, 19.76], [-11.052, 6.835, 19.759], [-0.574, 3.462, 19.746], [0.181, 7.1, 19.773], [-5.458, 3.624, 19.784], [-7.025, 5.925, 19.767], [-8.642, 8.249, 19.761], [1.813, 4.885, 19.76], [-4.581, 5.678, 20.975], [-6.225, 8.042, 20.931], [-7.845, 10.397, 20.928], [-1.456, 1.418, 20.974], [-3.017, 3.548, 21.019], [-1.791, 7.481, 21.566], [-7.405, 4.052, 21.538], [-9.046, 6.381, 21.49], [1.348, 3.034, 21.529], [-0.247, 5.256, 21.559]]}, "structure_relaxed_in_r2scan": {"lattice_angstrom": [[4.013, 5.676, 0.0], [-12.04, 5.676, 0.0], [-0.004, -0.0, 39.362]], "species": ["Ir", "Ir", "Ir", "Ir", "Ir", "Ir", "Ir", "Ir", "Ir", "Ir", "V", "V", "V", "V", "V", "V", "V", "V", "V", "V", "Ir", "Ir", "Ir", "Ir", "Ir", "Ir", "Ir", "Ir", "Ir", "Ir", "Ge", "Ge", "Ge", "Ge", "Ge", "Ge", "Ge", "Ge", "Ge", "Ge", "Ge", "Ge", "Ge", "Ge", "Ge", "Ge", "Ge", "Ge", "Ge", "Ge", "Ge", "Ge", "Ge", "Ge", "Ge", "Ge", "Ge", "Ge", "Ge", "Ge", "Ge", "Ge", "Ge", "Ge", "Ge", "Ge", "Ge", "Ge", "Ge", "Ge", "Ge", "Ge", "Ge", "Ge", "Ge", "Ge", "Ge", "Ge", "Ge", "Ge", "Ge", "Ge", "Ge", "Ge", "Ge", "Ge", "Ge", "Ge", "Ge", "Ge", "Ge", "Ge", "Ge", "Ge", "Ge", "Ge", "Ge", "Ge", "Ge", "Ge", "Ge", "Ge", "Ge", "Ge", "Ge", "Ge", "Ge", "Ge", "Ge", "Ge", "Ge", "Ge", "Ge", "Ge", "Ge", "Ge", "Ge", "Ge", "Ge", "Ge", "Ge", "Ge", "Ge", "Ge", "Ge", "Ge", "Ge", "Ge", "Ge", "Ge", "Ge", "Ge", "Ge", "Ge", "Ir", "Ir", "Ir", "Ir", "Ir", "Ir", "Ir", "Ir", "Ir", "Ir", "V", "V", "V", "V", "V", "V", "V", "V", "V", "V", "Ir", "Ir", "Ir", "Ir", "Ir", "Ir", "Ir", "Ir", "Ir", "Ir", "V", "V", "V", "V", "V", "V", "V", "V", "V", "V", "Ir", "Ir", "Ir", "Ir", "Ir", "Ir", "Ir", "Ir", "Ir", "Ir", "V", "V", "V", "V", "V", "V", "V", "V", "V", "V"], "cartesian_positions_angstrom": [[-4.228, 7.628, -16.765], [2.222, 5.142, -16.77], [-8.211, 8.501, -16.786], [-6.626, 6.206, -16.804], [-5.834, 9.947, -16.785], [0.608, 0.889, -16.806], [-2.601, 5.373, -16.707], [-3.417, 1.721, -16.709], [-5.023, 3.968, -16.7], [-0.995, 3.126, -16.702], [-9.029, 6.386, -15.529], [-0.148, 5.254, -15.511], [-1.856, 7.516, -15.511], [1.497, 3.034, -15.49], [-7.517, 4.063, -15.49], [-6.132, 8.074, -15.127], [-7.923, 10.379, -15.127], [-4.571, 5.797, -14.986], [-1.447, 1.292, -14.985], [-3.004, 3.541, -14.878], [-7.027, 6.076, -14.017], [-11.029, 6.696, -14.018], [-5.596, 10.06, -13.811], [0.138, 7.16, -13.797], [-2.147, 5.608, -13.8], [-0.461, 3.313, -13.803], [-8.45, 8.388, -13.812], [-5.558, 3.781, -13.803], [1.889, 4.932, -13.61], [-3.898, 7.836, -13.617], [-6.243, 7.888, -12.42], [-7.803, 10.562, -12.42], [-4.063, 5.148, -12.409], [-1.957, 1.944, -12.411], [1.649, 2.659, -12.28], [-7.667, 4.436, -12.282], [-0.205, 5.146, -12.209], [-1.807, 7.623, -12.211], [-10.049, 7.142, -10.089], [-8.012, 5.626, -10.089], [-7.969, 11.287, -10.034], [-6.079, 7.157, -10.035], [-1.957, 1.341, -10.003], [-4.062, 5.754, -10.003], [-0.004, 5.691, -9.855], [-2.002, 7.079, -9.856], [-2.001, 2.833, -8.044], [-4.016, 4.26, -8.043], [-9.996, 8.476, -8.027], [-8.064, 4.293, -8.026], [-6.032, 8.527, -8.008], [-8.016, 9.918, -8.008], [-6.052, 2.912, -7.97], [0.033, 4.183, -7.97], [-6.02, 7.095, -6.02], [-2.007, 7.095, -6.02], [-10.033, 7.095, -6.02], [-2.007, 1.419, -6.02], [-8.027, 5.676, -6.02], [-4.013, 5.676, -6.02], [0.0, 0.0, -6.02], [0.0, 5.676, -6.02], [-8.027, 4.257, -4.013], [-4.013, 4.257, -4.013], [-8.027, 9.932, -4.013], [0.0, 4.257, -4.013], [-6.02, 8.514, -4.013], [-6.02, 2.838, -4.013], [2.007, 2.838, -4.013], [-2.007, 2.838, -4.013], [-6.02, 7.095, -2.007], [-2.007, 7.095, -2.007], [-10.033, 7.095, -2.007], [-2.007, 1.419, -2.007], [-8.027, 5.676, -2.007], [-4.013, 5.676, -2.007], [0.0, 0.0, -2.007], [0.0, 5.676, -2.007], [-8.027, 4.257, 0.0], [-4.013, 4.257, 0.0], [-8.027, 9.932, 0.0], [0.0, 4.257, 0.0], [-6.02, 8.514, 0.0], [-6.02, 2.838, 0.0], [2.007, 2.838, 0.0], [-2.007, 2.838, 0.0], [-6.02, 7.095, 2.007], [-2.007, 7.095, 2.007], [-10.033, 7.095, 2.007], [-2.007, 1.419, 2.007], [-8.027, 5.676, 2.007], [-4.013, 5.676, 2.007], [0.0, 0.0, 2.007], [0.0, 5.676, 2.007], [-8.027, 4.257, 4.013], [-4.013, 4.257, 4.013], [-8.027, 9.932, 4.013], [0.0, 4.257, 4.013], [-6.02, 8.514, 4.013], [-6.02, 2.838, 4.013], [2.007, 2.838, 4.013], [-2.007, 2.838, 4.013], [-6.02, 7.095, 6.02], [-2.007, 7.095, 6.02], [-10.033, 7.095, 6.02], [-2.007, 1.419, 6.02], [-8.027, 5.676, 6.02], [-4.013, 5.676, 6.02], [0.0, 0.0, 6.02], [0.0, 5.676, 6.02], [0.034, 4.182, 7.97], [-6.052, 2.912, 7.97], [-8.016, 9.917, 8.006], [-6.031, 8.527, 8.008], [-8.064, 4.293, 8.026], [-9.996, 8.475, 8.028], [-4.017, 4.261, 8.044], [-2.001, 2.834, 8.044], [-1.999, 7.078, 9.855], [-0.003, 5.689, 9.856], [-4.061, 5.756, 10.003], [-1.957, 1.34, 10.002], [-6.078, 7.157, 10.034], [-7.97, 11.284, 10.034], [-8.012, 5.629, 10.086], [-10.052, 7.141, 10.089], [-1.798, 7.626, 12.208], [-0.199, 5.147, 12.211], [-7.67, 4.436, 12.276], [1.642, 2.658, 12.282], [-4.066, 5.156, 12.41], [-1.958, 1.947, 12.408], [-6.247, 7.884, 12.421], [-7.802, 10.553, 12.419], [-3.895, 7.84, 13.603], [1.892, 4.933, 13.62], [-5.593, 10.06, 13.813], [-5.559, 3.782, 13.803], [-0.465, 3.313, 13.802], [-2.145, 5.611, 13.795], [0.141, 7.164, 13.8], [-8.459, 8.381, 13.813], [-7.035, 6.074, 14.015], [-11.04, 6.692, 14.015], [-3.024, 3.56, 14.877], [-4.577, 5.809, 14.983], [-1.45, 1.296, 14.986], [-6.123, 8.066, 15.123], [-7.911, 10.363, 15.126], [-7.517, 4.059, 15.49], [1.493, 3.029, 15.488], [-1.862, 7.515, 15.509], [-0.153, 5.254, 15.509], [-9.034, 6.382, 15.528], [-5.028, 3.968, 16.699], [-1.0, 3.126, 16.698], [-2.605, 5.374, 16.707], [-3.421, 1.722, 16.704], [-6.631, 6.205, 16.803], [-8.215, 8.497, 16.785], [0.603, 0.887, 16.801], [2.22, 5.141, 16.761], [-5.838, 9.944, 16.785], [-4.232, 7.628, 16.77], [-1.802, 7.509, 17.899], [-7.436, 4.09, 17.896], [-9.035, 6.385, 17.934], [1.409, 3.004, 17.894], [-0.208, 5.26, 17.898], [-3.012, 3.546, 18.484], [-4.608, 5.781, 18.508], [-6.216, 8.071, 18.525], [-7.839, 10.373, 18.522], [-1.418, 1.312, 18.504], [-2.215, 5.676, 19.68], [-3.823, 7.931, 19.682], [-9.45, 4.537, 19.681], [-11.054, 6.83, 19.679], [-0.607, 3.427, 19.68], [0.202, 7.094, 19.679], [-5.42, 3.666, 19.68], [-7.012, 5.94, 19.681], [-8.616, 8.232, 19.68], [1.81, 4.838, 19.678], [-4.608, 5.781, 20.854], [-6.214, 8.072, 20.837], [-7.838, 10.374, 20.835], [-1.418, 1.313, 20.851], [-3.014, 3.547, 20.875], [-1.803, 7.51, 21.461], [-7.435, 4.09, 21.467], [-9.032, 6.385, 21.426], [1.41, 3.004, 21.465], [-0.21, 5.26, 21.461]]}}, {"contact_face": "(010)", "contact_strains_percent": [-1.2, -4.8], "area_angstrom2": 45.6, "formula": "Ge52Ir30V24", "electron_barrier_eV": 0.55, "hole_barrier_eV": 0.1, "interface_energy_J_per_m2": 0.81, "k_mesh": [6, 4, 1], "largest_force_eV_per_angstrom": 0.032, "relaxation_settled": true, "thickest_mixed_layer_angstrom": 0.0, "contact_atoms": 54, "contact_atoms_over_3.6_angstrom_from_the_semiconductors": 34, "structure_from_the_learned_potential": {"lattice_angstrom": [[0.0, 5.676, 0.0], [-8.027, 0.0, 0.0], [-1.303, 2.838, 42.083]], "species": ["V", "V", "V", "V", "V", "V", "Ir", "Ir", "Ir", "Ir", "Ir", "Ir", "Ge", "Ge", "Ge", "Ge", "Ge", "Ge", "Ge", "Ge", "Ge", "Ge", "Ge", "Ge", "Ge", "Ge", "Ge", "Ge", "Ge", "Ge", "Ge", "Ge", "Ge", "Ge", "Ge", "Ge", "Ge", "Ge", "Ge", "Ge", "Ge", "Ge", "Ge", "Ge", "Ge", "Ge", "Ge", "Ge", "Ge", "Ge", "Ge", "Ge", "Ge", "Ge", "Ge", "Ge", "Ge", "Ge", "Ge", "Ge", "Ge", "Ge", "Ge", "Ge", "Ir", "Ir", "Ir", "Ir", "Ir", "Ir", "V", "V", "V", "V", "V", "V", "Ir", "Ir", "Ir", "Ir", "Ir", "Ir", "V", "V", "V", "V", "V", "V", "Ir", "Ir", "Ir", "Ir", "Ir", "Ir", "V", "V", "V", "V", "V", "V", "Ir", "Ir", "Ir", "Ir", "Ir", "Ir"], "cartesian_positions_angstrom": [[-5.485, 2.135, -15.716], [-0.584, 4.966, -15.82], [-0.601, 2.14, -15.739], [-5.471, 4.96, -15.633], [-2.978, 4.966, -15.684], [-3.017, 2.148, -15.674], [-7.048, 3.549, -14.263], [-7.048, 0.715, -14.289], [-4.381, 3.514, -13.808], [-1.657, 3.595, -13.848], [-1.663, 0.692, -13.89], [-4.371, 0.734, -13.848], [-0.038, 4.975, -12.49], [-6.017, 2.126, -12.494], [-3.195, 4.949, -12.235], [-2.8, 2.148, -12.247], [-5.993, 1.376, -10.115], [-0.028, 0.043, -10.112], [-3.944, 5.616, -9.942], [-2.063, 1.494, -9.942], [-6.039, 2.8, -8.08], [-8.009, 4.296, -8.079], [-1.987, 2.898, -7.974], [-4.035, 4.204, -7.979], [-6.02, 1.419, -6.02], [-2.007, 1.419, -6.02], [-4.013, 0.0, -6.02], [0.0, 0.0, -6.02], [-4.013, 4.257, -4.013], [0.0, 4.257, -4.013], [-2.007, 2.838, -4.013], [-6.02, 2.838, -4.013], [-2.007, 1.419, -2.007], [-6.02, 1.419, -2.007], [0.0, 0.0, -2.007], [-4.013, 0.0, -2.007], [0.0, 4.257, 0.0], [-4.013, 4.257, 0.0], [-6.02, 2.838, 0.0], [-2.007, 2.838, 0.0], [-6.02, 1.419, 2.007], [-2.007, 1.419, 2.007], [-4.013, 0.0, 2.007], [0.0, 0.0, 2.007], [-4.013, 4.257, 4.013], [0.0, 4.257, 4.013], [-2.007, 2.838, 4.013], [-6.02, 2.838, 4.013], [-2.007, 1.419, 6.02], [-6.02, 1.419, 6.02], [0.0, 0.0, 6.02], [-4.013, 0.0, 6.02], [-0.024, 4.199, 7.977], [-6.003, 2.894, 7.977], [-3.996, 4.296, 8.082], [-2.028, 2.8, 8.078], [-7.97, 5.604, 9.946], [-6.089, 1.477, 9.938], [-1.978, 1.378, 10.111], [-4.038, 0.047, 10.116], [-6.831, 2.155, 12.232], [-7.234, 4.953, 12.246], [-1.967, 2.125, 12.488], [-4.018, 4.982, 12.495], [-0.344, 0.739, 13.887], [-5.664, 0.701, 13.854], [-0.352, 3.512, 13.85], [-5.655, 3.598, 13.805], [-2.984, 0.717, 14.288], [-2.986, 3.555, 14.258], [-7.06, 2.148, 15.681], [-7.015, 4.966, 15.674], [-1.406, 4.964, 15.739], [-4.562, 2.146, 15.633], [-4.543, 4.969, 15.715], [-1.424, 2.138, 15.819], [-3.004, 3.554, 17.324], [-5.676, 3.55, 17.498], [-0.32, 3.559, 17.718], [-3.005, 0.716, 17.316], [-5.678, 0.727, 17.483], [-0.32, 0.711, 17.701], [-4.267, 4.984, 19.267], [-6.825, 4.98, 19.268], [-1.893, 4.976, 19.264], [-4.263, 2.131, 19.266], [-6.831, 2.126, 19.268], [-1.889, 2.13, 19.266], [-2.988, 0.716, 21.237], [-5.67, 0.718, 21.048], [-0.322, 0.715, 20.856], [-2.987, 3.555, 21.226], [-5.668, 3.556, 21.031], [-0.321, 3.554, 20.845], [-4.508, 2.142, 22.811], [-7.071, 2.143, 22.817], [-1.418, 2.137, 22.817], [-4.514, 4.964, 22.812], [-7.068, 4.966, 22.815], [-1.416, 4.968, 22.82], [-2.989, 3.56, 24.378], [-5.658, 3.547, 24.602], [-0.304, 3.553, 24.764], [-2.989, 0.712, 24.363], [-5.66, 0.723, 24.586], [-0.304, 0.714, 24.757]]}, "structure_relaxed_in_r2scan": {"lattice_angstrom": [[0.0, 5.676, 0.0], [-8.027, 0.0, 0.0], [-1.287, 2.864, 41.965]], "species": ["V", "V", "V", "V", "V", "V", "Ir", "Ir", "Ir", "Ir", "Ir", "Ir", "Ge", "Ge", "Ge", "Ge", "Ge", "Ge", "Ge", "Ge", "Ge", "Ge", "Ge", "Ge", "Ge", "Ge", "Ge", "Ge", "Ge", "Ge", "Ge", "Ge", "Ge", "Ge", "Ge", "Ge", "Ge", "Ge", "Ge", "Ge", "Ge", "Ge", "Ge", "Ge", "Ge", "Ge", "Ge", "Ge", "Ge", "Ge", "Ge", "Ge", "Ge", "Ge", "Ge", "Ge", "Ge", "Ge", "Ge", "Ge", "Ge", "Ge", "Ge", "Ge", "Ir", "Ir", "Ir", "Ir", "Ir", "Ir", "V", "V", "V", "V", "V", "V", "Ir", "Ir", "Ir", "Ir", "Ir", "Ir", "V", "V", "V", "V", "V", "V", "Ir", "Ir", "Ir", "Ir", "Ir", "Ir", "V", "V", "V", "V", "V", "V", "Ir", "Ir", "Ir", "Ir", "Ir", "Ir"], "cartesian_positions_angstrom": [[-5.525, 2.114, -15.668], [-0.582, 4.954, -15.825], [-0.605, 2.118, -15.684], [-5.476, 4.945, -15.552], [-2.969, 4.948, -15.716], [-3.009, 2.12, -15.695], [-7.06, 3.537, -14.237], [-7.061, 0.69, -14.261], [-4.371, 3.479, -13.82], [-1.686, 3.586, -13.901], [-1.69, 0.661, -13.919], [-4.366, 0.725, -13.853], [-0.062, 4.952, -12.463], [-6.016, 2.11, -12.474], [-3.257, 4.925, -12.206], [-2.758, 2.143, -12.233], [-6.003, 1.376, -10.094], [-0.027, 0.026, -10.09], [-3.945, 5.637, -9.921], [-2.052, 1.478, -9.935], [-6.034, 2.806, -8.068], [-8.012, 4.285, -8.062], [-1.988, 2.893, -7.976], [-4.032, 4.204, -7.975], [-6.02, 1.419, -6.02], [-2.007, 1.419, -6.02], [-4.013, 0.0, -6.02], [0.0, 0.0, -6.02], [-4.013, 4.257, -4.013], [0.0, 4.257, -4.013], [-2.007, 2.838, -4.013], [-6.02, 2.838, -4.013], [-2.007, 1.419, -2.007], [-6.02, 1.419, -2.007], [0.0, 0.0, -2.007], [-4.013, 0.0, -2.007], [0.0, 4.257, 0.0], [-4.013, 4.257, 0.0], [-6.02, 2.838, 0.0], [-2.007, 2.838, 0.0], [-6.02, 1.419, 2.007], [-2.007, 1.419, 2.007], [-4.013, 0.0, 2.007], [0.0, 0.0, 2.007], [-4.013, 4.257, 4.013], [0.0, 4.257, 4.013], [-2.007, 2.838, 4.013], [-6.02, 2.838, 4.013], [-2.007, 1.419, 6.02], [-6.02, 1.419, 6.02], [0.0, 0.0, 6.02], [-4.013, 0.0, 6.02], [-0.021, 4.202, 7.978], [-6.004, 2.89, 7.977], [-4.001, 4.288, 8.07], [-2.023, 2.809, 8.064], [-7.986, 5.615, 9.938], [-6.092, 1.456, 9.923], [-1.983, 1.392, 10.093], [-4.034, 0.042, 10.098], [-6.779, 2.168, 12.21], [-7.286, 4.95, 12.238], [-1.949, 2.143, 12.468], [-4.025, 4.984, 12.479], [-0.322, 0.758, 13.925], [-5.674, 0.694, 13.861], [-0.327, 3.509, 13.911], [-5.669, 3.616, 13.825], [-2.978, 0.729, 14.266], [-2.98, 3.557, 14.243], [-7.071, 2.147, 15.724], [-7.03, 4.974, 15.703], [-1.408, 4.976, 15.691], [-4.564, 2.149, 15.559], [-4.513, 4.981, 15.676], [-1.432, 2.139, 15.833], [-3.001, 3.56, 17.31], [-5.671, 3.554, 17.44], [-0.322, 3.564, 17.714], [-3.003, 0.724, 17.309], [-5.673, 0.731, 17.434], [-0.324, 0.719, 17.714], [-4.266, 4.983, 19.235], [-6.791, 4.982, 19.222], [-1.918, 4.979, 19.23], [-4.254, 2.138, 19.227], [-6.816, 2.138, 19.213], [-1.911, 2.14, 19.248], [-2.985, 0.722, 21.195], [-5.664, 0.727, 20.992], [-0.315, 0.721, 20.782], [-2.985, 3.561, 21.193], [-5.664, 3.556, 20.984], [-0.315, 3.561, 20.781], [-4.511, 2.144, 22.761], [-7.073, 2.144, 22.748], [-1.389, 2.142, 22.727], [-4.536, 4.976, 22.752], [-7.062, 4.975, 22.74], [-1.382, 4.978, 22.745], [-2.977, 3.564, 24.261], [-5.654, 3.552, 24.541], [-0.298, 3.559, 24.666], [-2.979, 0.719, 24.261], [-5.656, 0.729, 24.534], [-0.299, 0.722, 24.665]]}}], "notes_on_the_results": {"notes": ["at hole barriers under 0.02 eV the Fermi level is inside r²SCAN's own valence band, whose holes may hold the barrier up", "in 1 of its 4 cells the two crystals have mixed, so the interface isn't abrupt: the barrier there is that of the mixed layer found, and not of the contact's own crystal and face, and the interface energy includes the heat of that reaction, as far as this thin cell and short search let it go", "the search could add or remove atoms at the chemical potentials given, as if from a reservoir, and the interface energy includes what that gained; had the two crystals been their only source, with pure elements left over, the same cells would give 1.38 J/m², or less if those elements reacted in turn"]}, "run_times": ["structure search with the learned potential PET-MAD, 4 runs (106 to 212 atoms): 527 to 1,176 s each on 16 vCPUs (AMD EPYC, Intel Xeon).", "r²SCAN relaxation in our DFT code, 2 runs (106 to 157 atoms): 302 to 629 s each on 16 vCPUs (AMD EPYC, Intel Xeon).", "r²SCAN single point in our DFT code (157 atoms): 415 s on 60 vCPUs (AMD EPYC).", "r²SCAN relaxation in our DFT code, 2 runs (194 to 212 atoms): 486 to 620 s each on 60 vCPUs (AMD EPYC).", "r²SCAN single point in our DFT code, 2 runs (194 to 212 atoms): 131 to 208 s each on 60 vCPUs (AMD EPYC).", "r²SCAN single point in our DFT code (106 atoms): 217 s on 16 vCPUs (AMD EPYC)."]}